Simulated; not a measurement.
{"formula": "MgTi2O5", "space_group": "Cmcm", "property": "an insulator's quasiparticle gap, as photoemission measures it", "method": {"name": "G₀W₀, starting from the crystal as relaxed in r²SCAN", "program": "dft", "settings": {"start": "HSE06"}, "as_run": ["G₀W₀ from HSE06, by the DFT code, on the structure that r²SCAN relaxed in the DFT code, with the screening's full dependence on frequency and without spin–orbit coupling or phonons."], "by_quantity": ["band gap, least direct gap: G₀W₀ from HSE06"], "in_general": "One step of many-body perturbation theory corrects a starting functional's band edges for screened exchange and correlation. Excitons, phonons and spin–orbit coupling, which usually lower absorption edges, are left out. Started from r²SCAN it averaged 0.1 eV above 24 simple solids' measured gaps, and started from HSE06 0.3, scattering by 0.2. Those tests extrapolated the basis, where this calculation takes the DFT code's correction for it, and their errors needn't hold where compact d or f levels form a band edge. The DFT code calculates the quasiparticle levels. Our own scripts extrapolate them in k-points, apply the DFT code's correction for the incomplete basis, interpolate the corrections onto the crystal's denser bands, and for heavy atoms may estimate spin–orbit coupling from its effect in r²SCAN.", "caveats": ["Real samples have Mg and Ti partly exchanged. This is the fully ordered structure."]}, "notes": ["G₀W₀ from HSE06, by the DFT code, on the structure that r²SCAN relaxed in the DFT code, with the screening's full dependence on frequency and without spin–orbit coupling or phonons."], "caution": "Some of these results are doubtful; see the notes after them.", "structure": {"cell": {"a": 3.728, "b": 9.724, "c": 10.015}, "sites": [["Mg", "4c", 0, 0.196, 0.25], ["Ti", "8f", 0, 0.1328, 0.5672], ["O", "4c", 0, 0.7833, 0.25], ["O", "8f", 0, 0.0465, 0.113], ["O", "8f", 0, 0.3137, 0.0623]], "relaxed_in": "r²SCAN", "starting_structure": "a calculated one from the Materials Project"}, "values": {"band_gap_by_G₀W₀_from_HSE06_in_eV": 5.18, "least_direct_gap_by_G₀W₀_from_HSE06_in_eV": 5.23, "excess_of_the_least_direct_gap_over_the_band_gap_by_G₀W₀_from_HSE06_in_eV": 0.05}, "notes_on_the_results": {"notes": ["Band gap by G₀W₀: 5.18 eV, indirect, from Γ to the zone-boundary point k = (0, 1, 0). The least direct gap is 5.23 eV, at Γ. Other k-points, in another valley or along a flat band, lie so near an edge in energy that whether the gap is direct is too close to tell. Taken at face value, the conduction band is 0.05 eV higher at Γ than at the zone-boundary point k = (0, 1, 0). Here k is in the reciprocal axes of the conventional cell.", "In HSE06, G₀W₀'s two edge states lie 4.48 eV apart. With bare exact exchange in place of HSE06's exchange and correlation they would lie 15.5 eV apart, so screening takes back 10.3 eV. The quasiparticles' weights Z are 0.78 at the top and 0.77 at the bottom.", "Convergence: 24 k-points, with the screening and the empty bands cut off at 100 eV, give an unconverged 5.18 eV between the final edge states. Extrapolating the mesh, from 12 and 24 points, changes that by −0.02 eV. The DFT code's own correction for the incomplete basis, taken from two further runs on that finer mesh, one without it and one with it and with the program's own choice of bands and screening cutoff, changes those states' separation by +0.02 eV. The numerical error is about ±0.25 eV, mostly from the basis. That error's share from the basis isn't measured for this crystal, but is taken as 40% of the correction, and at least 0.25 eV.", "The compact d levels of Ti converge very slowly with the basis in GW, so where they form a band edge, the gap rests on the DFT code's correction for that basis, and may be off by a few tenths of an eV. But its accuracy isn't established for Ti, where the error may be larger."], "on_the_method": {"caveats": ["The compact d levels of Ti converge very slowly with the basis in GW, so where they form a band edge, the gap rests on the DFT code's correction for that basis, and may be off by a few tenths of an eV. But its accuracy isn't established for Ti, where the error may be larger.", "The numerical error is about ±0.25 eV, mostly from the basis. That error's share from the basis isn't measured for this crystal, but is taken as 40% of the correction, and at least 0.25 eV."], "uncertainty_of_the_calculation": {"band gap": "0.25 eV"}}}, "run_times": {"this_calculation": ["G₀W₀@HSE06 quasiparticle energies with their ground state, 2 runs (16 atoms, 476 bands, 100 eV screening cutoff): 13 min (12 k-points) and 41 min (24 k-points) on 4 vCPUs.", "G₀W₀@HSE06 quasiparticle energies without the basis correction, with their ground state (16 atoms, 24 k-points, 476 bands, 100 eV screening cutoff): 80 s on 4 vCPUs (Intel Xeon).", "G₀W₀@HSE06 quasiparticle energies with the basis correction, with their ground state (16 atoms, 24 k-points, 350 bands, 101 eV screening cutoff): 71 s on 4 vCPUs (Intel Xeon).", "r²SCAN single point with band energies (16 atoms, 48 k-points, bands at 9 k-points): 11 s on 4 vCPUs (AMD EPYC).", "Together these used 3.8 vCPU-hours."]}}